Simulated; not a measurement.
{"film": "amorphous In–Ga–Zn oxide (In:Ga:Zn = 1:2:1)", "defect": "one added H", "method": "Plane-wave PAW DFT in VASP 6.6.1, with the potentials In_d, Ga_d_GW, Zn, O and H, at 450 eV, in a periodic amorphous cell of about 72 metal atoms, made self-consistent at the one k-point (¼, ¼, ¼). Each run begins with a rough one in PBEsol, which in a charged cell gives a BRMIX warning, as it starts from neutral atoms. Every run is a single point at a structure that r²SCAN relaxed in our DFT code, in a cell that a learned potential had quenched. A defect's structure is a minimum from a search about one site. It needn't be the lowest there, nor its charge the stable one. The cell has one defect for about 100 O, and a uniform background cancels any charge. Its O are matched to the perfect film's by the least movement, which also names any vacant site, and a distance from the defect is from the nearest of that site and its H. r²SCAN and LAK are meta-GGAs, and HSE06 is a screened hybrid. A quadrupole coupling, as NMR sees it, is C_Q = eQV_zz/h, where V_zz is the largest principal value in size of the electric field gradient at the nucleus, with the atoms at rest and no spin. η is that tensor's asymmetry, from 0 to 1, and near 1 the sign of C_Q means little. Q is 2.85783 for ²H, −25.58 for ¹⁷O, 772 for ¹¹⁵In, 107 for ⁷¹Ga and 122 for ⁶⁷Zn, in mb (Pyykkö, Mol. Phys. 116, 1328, 2018), the last good to 8%. The cores are frozen, so their polarisation is left out. The atoms described are any H, any hydroxyl's O, the nearest metal to any H on metal and, where electrons are trapped, the nearby metal or pair of metals whose spheres gain most s electrons in r²SCAN. Beside an H, those must also match the metals that hold the electrons in our DFT code. If that leaves no O or no metal, the most changed one is added, which is that within 4 Å whose 1s level the defect moves most, up or down. In, Ga and Zn count as bonded to O within 2.65, 2.35 and 2.5 Å, and to H within 2.45, 2.2 and 2.25, and H to O within 1.3.", "film's_making": "The film is modelled by 8 cubic, periodic and stoichiometric cells of 171 atoms, with no surface and no hydrogen of their own. A learned potential cooled each from a melt, at 10 K/ps from 1,900 to 700 K, at no pressure. r²SCAN relaxed the cells to zero pressure, though a cube keeps a shear stress of about 1 GPa, and aged them: it put a vacancy (neutral, and +2) or a proton at each O, or a hydride beside each metal atom, relaxed, undid that and relaxed again, and kept any form that was over 0.04 eV lower with no O–O or metal–metal bond. A wider search can still find lower ones. A sputtered or ALD film isn't made so, and its structure may differ.", "known_errors": "Against PySCF's r²SCAN with all electrons in 11 small molecules, the gradients at In, Ga and Zn were on average 10 to 12% too small with the usual potentials, and 2 to 4% with semicore ones, which free the next s and p shells. With either they were about 4% too small at O, and 3% too large at H. In four cells of amorphous InGaZnO₄, semicore potentials raised In's by 10%, Ga's by 9% and Zn's by 4%. No value here is corrected for that. In five defects' cells with the usual potentials, a cutoff of 600 eV or four k-points moved an element's in r²SCAN by under 1% on average. No larger cell was tried, and no second code has repeated a film.", "lab_check": "Against seven measured couplings of Zn, Ga and O in crystalline oxides and hydroxides, r²SCAN's median miss was 20%, which misses our bar of 15%, LAK's 20% and HSE06's 18%. r²SCAN's were 20 to 26% too small at three Ga, 43% at the one Zn, and up to 17% too large at three O. With semicore potentials, which we tried afterwards, its median miss was 18%. We found none at In or H, or in a film.", "series": "Quadrupole couplings: added H atoms in amorphous In–Ga–Zn oxide (In:Ga:Zn = 1:2:1)", "cell": {"name": "cell 2, site 124", "atoms_with_no_defect": "In18 Ga36 Zn18 O99", "side_Å": 12.88, "film's_density_g/cm³": 5.66}, "charge": "−1", "hydrogen_is": "H on metal", "atoms_within_4_Å_of_the_defect_or_described_below,_by_their_numbers_in_this_cell,_xyz_in_Å": "H 171: 0.00 0.00 0.00; In 16: 1.62 0.60 -0.41; O 79: 1.41 -1.50 -1.55; In 11: -0.63 -1.10 -2.27; O 126: -1.00 0.98 -2.34; O 83: 1.12 2.62 0.06; O 123: -1.21 -0.41 2.73; In 12: -0.81 2.86 -1.21; O 137: -0.81 -2.91 -1.16; O 84: 3.20 0.26 0.84; In 2: 0.97 -3.22 -0.11; O 109: -2.32 2.45 0.22; O 85: 0.76 1.82 2.75; Ga 19: 0.10 -1.75 2.95; O 105: -0.22 -3.00 1.67; O 124: 1.69 -0.85 3.18; O 125: 2.87 0.67 -2.28; Ga 50: -0.86 1.29 3.46; Ga 32: -2.91 -1.00 2.24; Zn 64: 3.08 -1.42 1.93; O 130: -3.18 -2.18 0.88", "about_this_form": ["This form came from a search for H on metal, which usually isn't the lowest at this charge: in r²SCAN a hydroxyl beside a metal–metal bond is often lower."], "nuclei": [{"nucleus": "²H of atom 171", "is": "an H on metal", "neighbours_(and_how_many_O_each_metal_has)": "In at 1.78 Å (4 O); nearest O at 2.58 and 2.73 Å", "C_Q_MHz": {"r²SCAN": 0.048, "LAK": 0.05, "HSE06": 0.049}, "η": {"r²SCAN": 0.1, "LAK": 0.1, "HSE06": 0.1}}, {"nucleus": "¹⁷O of atom 83", "is": "the most changed O within 4 Å", "neighbours_(and_how_many_O_each_metal_has)": "Ga at 1.95 Å (5 O), Ga at 2.09 Å (5 O), In at 2.13 Å (4 O), In at 2.32 Å (6 O)", "from_the_defect_Å": 2.85, "in_the_perfect_film": "Ga at 1.89 Å (5 O), In at 2.10 Å (5 O), In at 2.18 Å (6 O)", "moved_from_there_Å": 0.7, "in_the_perfect_film_in_r²SCAN": {"C_Q_MHz": 6.13, "η": 0.69}, "C_Q_MHz": {"r²SCAN": -2.88, "LAK": -2.73, "HSE06": -2.98}, "η": {"r²SCAN": 0.33, "LAK": 0.32, "HSE06": 0.35}}, {"nucleus": "¹¹⁵In of atom 16", "is": "the nearest metal to an H on metal", "neighbours": "O at 2.04, 2.13, 2.25 and 2.40 Å; H at 1.78 Å; nearest metal Ga at 3.05 Å", "from_the_defect_Å": 1.78, "in_the_perfect_film": "O at 2.07, 2.10, 2.17, 2.20 and 2.24 Å; nearest metal Ga at 2.94 Å", "moved_from_there_Å": 0.63, "in_the_perfect_film_in_r²SCAN": {"C_Q_MHz": 286, "η": 0.41}, "C_Q_MHz": {"r²SCAN": -323, "LAK": -318, "HSE06": -338}, "η": {"r²SCAN": 0.49, "LAK": 0.48, "HSE06": 0.48}}], "other_atoms_within_4_Å": {"columns": "the atom (and its neighbours), its distance from the defect in Å, C_Q in MHz in the perfect film in r²SCAN, the same here in r²SCAN, LAK and HSE06, and η here in r²SCAN", "rows": ["O 79 (In3Ga, was In2Ga) 2.58 3.95 2.73 2.53 2.90 0.63", "In 11 (5 O) 2.60 152 154 152 164 0.69", "O 126 (In2Ga) 2.73 5.10 4.71 4.35 4.98 0.73", "O 123 (Ga3) 3.01 5.79 6.00 5.59 6.20 0.26", "In 12 (6 O) 3.21 -82 -185 184 195 1.00", "O 137 (In2Ga) 3.23 5.03 4.08 3.74 4.28 0.36", "O 84 (InGaZn) 3.32 4.78 4.76 4.44 4.94 0.43", "In 2 (5 O, was 4 O) 3.36 -345 -328 -325 -348 0.79", "O 109 (In2Ga) 3.38 5.10 5.18 4.74 5.47 0.65", "O 85 (Ga3) 3.39 5.52 5.89 5.52 6.09 0.16", "Ga 19 (4 O) 3.43 13.3 -13.7 -13.9 -14.3 0.82", "O 105 (In2Ga) 3.44 -3.92 4.22 3.95 4.43 0.85", "O 124 (Ga2Zn) 3.70 5.49 -5.14 -4.93 -5.31 0.94", "O 125 (InGa2) 3.73 5.87 5.91 5.63 6.10 0.07", "Ga 50 (4 O) 3.79 7.5 6.0 -6.1 -6.4 0.99", "Ga 32 (4 O) 3.81 10.7 12.2 12.2 12.6 0.56", "Zn 64 (4 O) 3.91 -12.0 -15.1 -15.4 -15.7 0.88", "O 130 (Ga3) 3.96 5.22 -4.94 -4.60 -5.15 0.94"]}, "run_times": ["r²SCAN ground state, with core levels and field gradients, in VASP, 2 runs (171 to 172 atoms): 745 to 804 s each on 16 vCPUs (AMD EPYC).", "LAK ground state, with core levels and field gradients, in VASP (172 atoms): 725 s on 16 vCPUs (Intel Xeon).", "HSE06 ground state, with core levels and field gradients, in VASP (172 atoms): 3,239 s on 16 vCPUs (Intel Xeon)."]}